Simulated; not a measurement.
{"formula": "Sc2Rh5SnSi2", "space_group": "P4/mbm", "property": "relaxed structure and formation energy", "method": {"name": "r²SCAN", "program": "dft", "known_error": "On alloys and other crystals with few anions or none in our tests, it missed measured formation enthalpies by 0.05 eV per atom and volumes by 1.5% on average. Its competing phases and elements may have used any of our builds. Put on one zero, their energies agreed within 0.13 meV per atom in nine of ten, but about one magnetic run in fifty ended in another state."}, "notes": ["A learned potential took the relaxation's first steps, and DFT finished it. No distortion of lower symmetry was looked for, except any that an order of spins or orbitals brings, so the crystal may be unstable against one.", "The values with spin–orbit coupling rest on a further run, with no atom moved. All the others leave it out.", "The hull is built from a list of measured and predicted phases of these elements, in the same method. Most of those were relaxed by a learned potential and then loosely by DFT, which in a few left the potential's cell as it was.", "In our tests the cohesive energies of 22 transition metals missed by 0.4 eV per atom on average, and a compound carries its elements' errors in proportion.", "The states at the Fermi level are averaged over about 0.1 eV.", "A label such as Rh1 counts that element's sites, in the structure's order.", "The formation energy is relative to hcp Sc (ferromagnetic in r²SCAN, unlike the real metal; the moments lower that metal by about 40 meV per Sc atom), fcc Rh, grey Sn and diamond Si.", "Our list of phases has no other structure of this formula, so none was compared.", "r²SCAN puts grey tin, the reference for Sn, about 0.1 eV per atom too far below white tin, the metal (against the real difference in Mehl et al., arXiv:2010.07168). So a metal's formation energy can be about 0.1 eV too high for each Sn atom, as our fit to measured intermetallics also finds, with a wide scatter. That changes its energy above the hull only where elemental Sn is a competing phase."], "structure": {"cell": {"a": 9.442, "c": 3.495}, "sites": [["Sc", "4g", 0.1743, 0.6743, 0], ["Rh", "2c", 0, 0.5, 0.5], ["Rh", "8j", 0.0718, 0.2139, 0.5], ["Sn", "2a", 0, 0, 0], ["Si", "4g", 0.3768, 0.8768, 0]], "relaxed_in": "r²SCAN", "before_relaxation": {"source": "a calculated one from the Alexandria database", "space_group": "P4/mbm", "cell": {"a": 9.482, "c": 3.539}, "sites": [["Sc", "4g", 0.1744, 0.6744, 0], ["Rh", "2c", 0, 0.5, 0.5], ["Rh", "8j", 0.0716, 0.2136, 0.5], ["Sn", "2a", 0, 0, 0], ["Si", "4g", 0.3768, 0.8768, 0]]}}, "values": {"formation_energy_eV_per_atom": -0.992, "energy_above_hull_meV_per_atom": 21, "cohesive_energy_eV_per_atom": 5.78, "band_gap_eV": 0.0, "states_at_fermi_level_per_eV_per_atom": 0.4, "unenhanced_sommerfeld_coefficient_mJ_per_K2_per_mol_of_atoms": 0.94, "density_g_per_cm3": 8.31, "volume_Å3_per_atom": 15.58, "magnetic_order": "none", "formation_energy_with_spin_orbit_eV_per_atom": -0.988, "band_gap_with_spin_orbit_eV": 0.0, "states_at_fermi_level_with_spin_orbit_per_eV_per_atom": 0.4, "dimensions_of_bonding": 3, "is_polar": false, "nearest_neighbours_Å": {"Rh–Si": 2.38, "Sc–Si": 2.7, "Rh–Sn": 2.76}, "neighbours": {"Sc": "3 Si (1 at 2.70 and 2 at 2.85 Å), 10 Rh (2 at 2.91, 4 at 2.99 and 4 at 3.09 Å), 2 Sn at 3.49 Å and 2 Sc at 3.49 Å", "Rh1": "4 Si at 2.40 Å, 4 Rh at 2.78 Å and 4 Sc at 2.91 Å", "Rh2": "2 Si at 2.38 Å (95° apart), 2 Sn at 2.76 Å, 4 Rh (1 at 2.78, 1 at 2.86 and 2 at 3.01 Å) and 4 Sc (2 at 2.99 and 2 at 3.09 Å)", "Sn": "8 Rh at 2.76 Å [cube]", "Si": "6 Rh (4 at 2.38 and 2 at 2.40 Å) and 3 Sc (1 at 2.70 and 2 at 2.85 Å)"}, "shortest_distances_of_other_pairs_Å": {"Si–Si": 3.29, "Sn–Sn": 3.49, "Sn–Si": 3.74}, "lowest_mixture_of_other_formulas": [{"formula": "ScRh4Si2", "space_group": "Pnma", "share_of_atoms": 0.45, "formation_energy_eV_per_atom": -1.029, "structure_is_from": "OQMD"}, {"formula": "Sc2Rh3Sn2", "space_group": "R3m", "share_of_atoms": 0.35, "formation_energy_eV_per_atom": -0.962, "structure_is_by_analogy": true}, {"formula": "Sc4Rh7Si6", "space_group": "Im-3m", "share_of_atoms": 0.121, "formation_energy_eV_per_atom": -1.115, "structure_is_by_analogy": true}, {"formula": "ScRh6Si4", "space_group": "P-6m2", "share_of_atoms": 0.079, "formation_energy_eV_per_atom": -0.996, "structure_is_from": "OQMD"}], "energy_above_that_mixture_meV_per_atom": 21}, "notes_on_the_results": {"notes": ["The relaxed crystal is itself among the listed phases, one from Alexandria.", "No lower state came from starting with parallel spins."]}, "run_times": {"relaxation_and_ground_state": ["The learned potential PET-MAD, first guess at the structure, which DFT may not use (20 atoms): 21 s on 4 vCPUs (Intel Xeon).", "r²SCAN single point, 4 runs (20 atoms): from 23 s (32 k-points, spin-polarised) to 50 s (108 k-points, spin-polarised, light settings) on 4 vCPUs (Intel Xeon), summing to 2.4 min.", "r²SCAN single point (20 atoms, 288 k-points): 17 s on 16 vCPUs (Intel Xeon).", "r²SCAN relaxation (20 atoms, 112 k-points, 6 steps): 19 s on 16 vCPUs (Intel Xeon).", "r²SCAN single point with band energies (20 atoms, 144 k-points, bands at 102 k-points): 36 s on 16 vCPUs (Intel Xeon).", "r²SCAN single point with density of states (20 atoms, 81 k-points, 648-point k-mesh for the density of states): 23 s on 16 vCPUs (Intel Xeon).", "r²SCAN+SOC single point with density of states (20 atoms, 81 k-points, 648-point k-mesh for the density of states): 76 s on 16 vCPUs (Intel Xeon).", "Together these used 56 vCPU-minutes."]}}